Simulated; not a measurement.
{"formula": "Zr6AlP2", "space_group": "P-62m", "property": "orbital make-up of the electronic states", "method": {"name": "r²SCAN, with Löwdin's projections of the states", "program": "our DFT code", "known_error": "In our tests on 61 crystals, our DFT code and VASP agreed within 0.05 eV on a centre and 1 point on a share nine times in ten, but another choice of orbitals often changes a share by 10 to 60% of itself, and typically moves a centre by 0.1 eV, or by 0.3 for an early metal's d and 0.7 for a metal's p."}, "notes": ["Our DFT code projects the states on free atoms' orbitals, made orthogonal by Löwdin's method, and our own script averages over energy, so counts and shares are approximate.", "A shell's centre is the mean energy of the middle 80% of its filled states, over all its element's atoms, and its marks are the means around their 10% and 90% points. Its count includes its share of the bonds, so a formally empty shell has one too.", "Energies are from the Fermi level, and states are counted down to −17 eV. A shell may have gaps between its marks, so its centre is a mean and needn't be a level. Weight in a distant band can pull a mark far out, and the centre too.", "Densities of states are of both spins, and are converged to about 5%, except beside narrow peaks and in dips. Those at the Fermi level are averaged over about 0.1 eV, so beside a steep edge they take in its tail.", "The rest of the states lies in shells that aren't named, such as most elements' outer s, or in no orbital, as between the atoms. Most metals' empty p shells aren't projected on, so their neighbours' counts and shares take in part of that weight."], "values": {"filled_shells": {"Zr 4d": {"electrons_per_atom": 3.1, "centre_eV": -1.64, "lower_mark_eV": -4.8, "upper_mark_eV": -0.4}, "Al 3p": {"electrons_per_atom": 2.3, "centre_eV": -1.85, "lower_mark_eV": -3.6, "upper_mark_eV": -0.6}, "P 3p": {"electrons_per_atom": 3.8, "centre_eV": -3.81, "lower_mark_eV": -4.9, "upper_mark_eV": -2.0}}, "states_at_the_fermi_level_per_eV_per_atom": 0.27, "mean_states_per_eV_per_atom_in_ranges_from_the_fermi_level": {"−1.5 to 0 eV": 0.99, "−0.3 to 0 eV": 0.48, "0 to 0.3 eV": 0.28, "0 to 1.5 eV": 0.61}, "shares_at_the_fermi_level_percent": {"Zr 4d": 88, "Al 3p": 3, "P 3p": 3, "the rest": 6}, "states_at_the_fermi_level_per_eV_per_atom_of_its_element": {"Zr 4d": 0.36, "Al 3p": 0.077, "P 3p": 0.036}}, "structure": {"cell": {"a": 7.258, "c": 3.861}, "sites": [["Zr", "3f", 0.4138, 0, 0], ["Zr", "3g", 0.7412, 0, 0.5], ["Al", "1a", 0, 0, 0], ["P", "2d", "1/3", "2/3", 0.5]], "relaxed_in": "r²SCAN", "starting_structure": "a calculated one from the Alexandria database"}, "ground_state": {"method": "r²SCAN", "program": "our DFT code", "energy_above_hull_meV_per_atom": 68, "magnetic_order": "none"}, "notes_on_the_results": {"notes": ["Within 1.5 eV of the Fermi level the density of states, per eV and atom and averaged over about 0.1 eV, is highest (1.49) at −0.40 eV. It stays above half of that from −1.28 to −0.23 eV. Within 1.5 eV of the Fermi level it is lowest (0.19) at the lower end of that range."]}, "run_times": {"this_property": ["Our DFT code, r²SCAN single point with density of states (9 atoms, 324 k-points, 2,057-point k-mesh for the density of states): 23 s on 16 vCPUs (Intel Xeon)."]}}